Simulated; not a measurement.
{"material": "amorphous In₇₅Hf₂₅ oxide", "nominal_atomic_percent": {"Hf": 9.52, "In": 28.57, "O": 61.9}, "how_its_cells_were_made": "The learned potential PET-MAD-S 1.6 cooled 6 melts of about 98 atoms (starting temperature 3900 to 4400 K) at 85 to 290 K/ps, with its pressure corrected to DFT's, to 45% of their starting temperature, and then to 300 K in a few ps. VASP, in r²SCAN+rVV10 without spin, then relaxed each glass's atoms and volume at 0 K. Springs kept the hot anions from pairing. So fast a quench leaves more disorder than a real glass has, and the composition may really crystallise or unmix.", "cell": "Number 5 of 6. One cell's values scatter about the glass's.", "atoms_in_the_cell": {"Hf": 10, "In": 28, "O": 62}, "structure": {"method": "A learned potential's quench, last relaxed in r²SCAN+rVV10 by our DFT code.", "cubic_cell_side_angstrom": 10.979, "positions_angstrom": {"Hf": [[2.04, 4.2, 2.66], [8.21, 8.05, 9.1], [2.63, 9.82, 10.52], [7.79, 7.99, 5.12], [5.16, 7.6, 10.35], [8.89, 2.18, 9.78], [10.04, 10.4, 0.53], [6.29, 0.15, 10.21], [10.46, 5.33, 5.47], [4.79, 6.53, 6.95]], "In": [[7.48, 5.2, 7.93], [1.11, 2.09, 0.39], [9.95, 7.75, 2.86], [1.79, 10.04, 2.81], [10.74, 9.71, 5.65], [7.94, 10.59, 7.24], [10.74, 1.81, 6.7], [2.08, 7.13, 4.94], [7.05, 0.29, 4.46], [4.44, 3.97, 4.98], [4.46, 10.13, 7.53], [5.84, 2.47, 7.67], [2.82, 4.96, 9.95], [4.63, 9.17, 4.58], [2.65, 1.3, 5.48], [3.97, 1.36, 2.23], [2.74, 1.92, 8.52], [0.84, 7.33, 0.19], [10.74, 4.57, 8.92], [7.17, 2.21, 1.87], [10.58, 1.83, 3.42], [8.56, 5.56, 0.29], [5.47, 3.73, 10.66], [8.01, 3.28, 5.09], [6.26, 5.61, 2.83], [3.55, 6.8, 1.95], [1.63, 7.38, 8.06], [7.07, 8.64, 1.77]], "O": [[7.38, 1.64, 6.16], [3.2, 10.6, 1.39], [0.46, 8.83, 3.82], [5.52, 7.21, 1.71], [6.49, 9.31, 3.7], [1.04, 8.22, 6.33], [7.03, 4.3, 1.23], [9.0, 6.04, 9.11], [9.66, 2.96, 8.07], [4.11, 3.45, 9.06], [4.62, 5.6, 10.87], [0.4, 5.59, 7.11], [4.23, 9.26, 9.39], [6.39, 3.96, 4.02], [2.95, 2.92, 1.21], [1.01, 5.5, 4.05], [7.87, 7.02, 3.1], [10.19, 3.26, 5.05], [0.37, 3.27, 2.14], [1.02, 6.06, 9.61], [10.45, 1.09, 10.36], [6.93, 9.59, 8.92], [7.32, 7.29, 10.87], [7.05, 3.56, 9.23], [5.74, 4.62, 6.87], [10.12, 6.61, 1.17], [3.12, 8.15, 3.47], [3.39, 5.67, 5.78], [2.23, 0.74, 10.14], [1.96, 5.65, 1.19], [9.54, 3.84, 10.72], [7.58, 1.04, 8.78], [4.46, 2.26, 6.13], [0.53, 0.66, 4.92], [5.87, 9.52, 0.35], [4.07, 5.08, 3.07], [3.23, 7.91, 0.26], [8.98, 9.48, 1.98], [9.68, 7.11, 4.88], [8.36, 8.19, 7.08], [9.5, 9.12, 10.1], [6.04, 7.09, 5.38], [1.27, 8.79, 9.48], [8.48, 1.79, 3.46], [3.36, 10.85, 4.08], [1.38, 3.4, 9.7], [3.51, 6.58, 8.57], [5.81, 1.25, 3.12], [4.99, 0.86, 8.79], [5.56, 1.8, 0.47], [10.01, 10.92, 7.22], [3.89, 8.36, 6.39], [1.62, 2.61, 6.87], [8.04, 0.85, 0.39], [6.2, 6.91, 8.56], [0.33, 0.56, 1.92], [0.79, 9.26, 0.97], [2.7, 0.14, 7.24], [2.89, 2.75, 3.89], [8.65, 9.9, 5.06], [8.52, 5.03, 6.14], [6.05, 10.2, 6.14]]}}, "density": {"method": "The volume that VASP's r²SCAN+rVV10 gave after the learned potential's quench.", "known_error": "It was 4% from the measured density (root mean square) in 45 oxide glasses and dense films.", "g_per_cm3": 7.52}, "thermal_conductivity": {"method": "Calculated by the harmonic theory of Allen and Feldman, in r²SCAN+rVV10 without spin, by our plane-wave PAW DFT code. That relaxed the cell's atoms again at its volume, to 0.003 eV/Å, and found its force constants by perturbation theory, at 500 eV and Γ. They were interpolated to 4×4×4 wavevectors, with the long-ranged forces of the Born charges. A mode's diffusivity sums its couplings to the others by the heat flux, and we gave that sum's delta function a Gaussian's standard deviation of 1 meV, which is four spacings of the lower half of the modes. The modes have Bose–Einstein statistics, and the structure is frozen at every temperature. Anharmonicity, the long free paths of sound waves, any electrons' heat and a film's interfaces are left out.", "known_error": "It usually reads low, and it failed its check on films. For about 55 bulk oxide glasses at room temperature, it gave a median 0.8 of the measured value, and 0.65 to 1.1 for eight in ten. About a quarter of those were measured as diffusivities, which we multiplied by our own heat capacities. For 19 oxide and nitride films the median was 0.8 too, but that range was 0.5 to 1.6, and it predicted the changes between one laboratory's films no better than assuming none. In–Zn and In–Ga–Zn oxides read 0.45 to 0.75, and no oxide of Hf or Zr could be checked. Other temperatures are nearly unchecked, and the cold values can be much lower still, as Si₃N₄'s was at 100 K.", "cautions": ["Some of these results are doubtful; see the notes after them."], "at_300_k_w_per_m_k": 0.795, "along_x_y_and_z_at_300_k_w_per_m_k": [0.773, 0.802, 0.812], "by_temperature_w_per_m_k": {"100 K": 0.433, "150 K": 0.575, "200 K": 0.676, "250 K": 0.747, "300 K": 0.795, "400 K": 0.855, "500 K": 0.887, "600 K": 0.906}, "notes_on_the_results": {"cautions": ["In this cell, the Bragg reflections are near or over our limit for a glass, so there may be some crystalline order."]}}, "dielectric_response": {"method": "Perturbation theory in r²SCAN+rVV10 by our DFT code, on a shifted 2×2×2 mesh, with the ions' part from the harmonic modes at Γ. One soft mode can dominate that part in a cell.", "known_error": "These weren't themselves checked against measurements. In 356 oxide cells both constants were a median 2% above those of a method in VASP, whose static constant erred by about 25% against measured oxides. That one was 1.6 to 1.8 times too high for five of nine films with much La or Zr, and only 0.4 to 0.6 of the four highest measured constants, those of Nb₂O₅, SrTa₂O₆, LaLuO₃ and a bismuth borate.", "electronic_dielectric_constant": 4.33, "static_dielectric_constant": 18.8, "mean_born_charges_e": {"Hf": 4.95, "In": 3.29, "O": -2.28}}, "notes_on_the_results": {"remarks": ["1 of the 6 melts showed Bragg peaks at first, and ended amorphous only when cooled again, faster."]}, "run_times": ["r²SCAN+rVV10 relaxation, perturbation theory with a field and Allen–Feldman sums in our DFT code (100 atoms): 781 s on 16 vCPUs (AMD EPYC)."]}